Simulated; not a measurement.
{"formula": "PuPd2GeSi", "space_group": "I4mm", "property": "electric field gradients and quadrupole couplings", "method": {"name": "r²SCAN", "program": "our DFT code", "known_error": "In our tests on 74 crystals, none a known magnet or with a U, 83 quadrupole couplings lay typically 10% from the measured ones, but small ones can be far off, and in four salts with nearly degenerate d orbitals Fe's Mössbauer splittings were mostly 1.6 to 3 times too large."}, "notes": ["The gradients are for atoms at rest. Vzz is the tensor's principal value of largest size. A coupling is the size of eQVzz/h, for the isotope's tabulated quadrupole moment Q (Stone, IAEA, INDC(NDS)-0833, 2021).", "Spin–orbit coupling is left out, which can move the gradients at and beside Pu. In our tests it moved some heavy elements' by next to nothing, and Bi's in Bi₂Se₃ by over half.", "The gradient at Pd is what is left of large parts that cancel. In our repeats of gradients over 0.3 × 10²¹ V/m² that passed our other checks, our DFT code's and VASP's sizes differed by over a quarter at 3 of 36 sites of Pd and 12 of 55 of Pt.", "The remaining notes are on the crystal's structure and ground state.", "A partly filled 5f shell has several states in r²SCAN, and a calculation can end in one that is up to 0.1 eV per atom above the lowest, with another gap and another ranking of the magnetic orders. In our tests, r²SCAN's volumes for metals with moments on plutonium ran from 6% too small to 10% too large.", "The ground state's moments on plutonium are the spins alone, without the orbital moments that spin–orbit coupling brings. The real moments on plutonium, and their order, may be quite different, and in many such metals they vanish.", "DFT can miss strong correlation in the 5f bands of plutonium, so the real states at the Fermi level may be quite different.", "r²SCAN can give a metal moments that are too large, or that the real one lacks, and can choose the wrong order."], "caution": "Some of these results are doubtful; see the notes after them.", "values": {"sites": {"Pu": {"Vzz_1e21_V_per_m2": null}, "Pd": {"Vzz_1e21_V_per_m2": -0.44, "asymmetry": 0.88, "isotope": "105Pd", "quadrupole_coupling_size_MHz": 7.01, "highest_NQR_line_MHz": 1.89}, "Ge": {"Vzz_1e21_V_per_m2": 4.1, "asymmetry": 0.32, "Vzz_axis": "along c (towards a neighbouring Si)", "isotope": "73Ge", "quadrupole_coupling_size_MHz": 19.4, "highest_NQR_line_MHz": 3.21}, "Si": {"Vzz_1e21_V_per_m2": 2.07, "asymmetry": 0.25}}}, "structure": {"cell": {"a": 4.201, "c": 10.155}, "sites": [["Pu", "2a", 0, 0, 0], ["Pd", "4b", 0, 0.5, 0.2445], ["Ge", "2a", 0, 0, 0.3866], ["Si", "2a", 0, 0, 0.6218]], "relaxed_in": "r²SCAN", "starting_structure": "a guess, made by putting other elements into another crystal's structure, and relaxing or resizing it with learned potentials"}, "ground_state": {"method": "r²SCAN", "program": "our DFT code", "energy_above_hull_meV_per_atom": 0, "magnetic_order": "antiferromagnetic"}, "notes_on_the_results": {"notes": ["In 10²¹ V/m², Vzz comes out as +17.3 (asymmetry 0.10) at Pu. That isn't given as a value, since the f shell may be partly filled, and this calculation can't be relied on for which of its orbitals are filled.", "By Löwdin's projections, Ge's p orbital along the axis of Vzz holds 0.88 electrons, and the two across it 1.02 each on average. These counts move charge from anions to cations, so they compare only between sites with like neighbours, and to about 0.03 electron. In our tests an imbalance of under 0.2 electron followed the gradient poorly.", "At Pd and Si, a coarser mesh of k-points may change the gradient by up to a quarter, or by 0.04 × 10²¹ V/m² where it is small.", "The gradients are those of the magnetic state, whose order, uneven filling of the orbitals or slight distortion can give a site a gradient or an asymmetry that the structure's symmetry forbids. Where it makes a site's atoms differ, the largest is given. Vzz runs from −0.44 to +0.37 at Pd. An NQR line leaves out the hyperfine field of that order, which would split it.", "Where the asymmetry is near 1, Vzz's sign and axis say little.", "The remaining notes are on the crystal's structure and ground state.", "In its magnetic order, a distortion strains the crystal by up to 0.4% and shifts atoms by up to 0.03 Å, which is averaged out in the structure that is given."]}, "run_times": {"this_property": ["Our DFT code, r²SCAN single point with electric field gradients, 2 runs (10 atoms, spin-polarised): 13 min (1,152 k-points) and 23 min (2,304 k-points) on 16 vCPUs (Intel Xeon).", "Our DFT code, r²SCAN single point (10 atoms, 480 k-points, spin-polarised): 2.9 min on 16 vCPUs (Intel Xeon).", "Together these used 10 vCPU-hours."]}}